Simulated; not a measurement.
{"formula": "NaLi2ZnF6", "space_group": "C2/c", "property": "orbital make-up of the electronic states", "method": {"name": "r²SCAN, with Löwdin's projections of the states", "program": "our DFT code", "known_error": "In our tests on 61 crystals, our DFT code and VASP agreed within 0.05 eV on a centre and 1 point on a share nine times in ten, but another choice of orbitals often changes a share by 10 to 60% of itself, and typically moves a centre by 0.1 eV, or by 0.3 for an early metal's d and 0.7 for a metal's p."}, "notes": ["Our DFT code projects the states on free atoms' orbitals, made orthogonal by Löwdin's method, and our own script averages over energy, so counts and shares are approximate.", "A shell's centre is the mean energy of the middle 80% of its filled states, over all its element's atoms, and its marks are the means around their 10% and 90% points. Its count includes its share of the bonds, so a formally empty shell has one too.", "What a shell has below the lowest energy that is counted, as in the 2s bands of N, O and F, is left out, so its count can be short.", "In our tests against measurement (in arXiv:1505.05245 and arXiv:2007.11150), r²SCAN put the d states of Zn and Cd 1.6 to 3.2 eV too high.", "Energies are from the valence-band top, and states are counted down to −12 eV, or −17 for Zn 3d. A shell may have gaps between its marks, so its centre is a mean and needn't be a level. Weight in a distant band can pull a mark far out, and the centre too.", "The shares of the highest filled and the lowest empty state are means over any states that are degenerate with them. Those within 0.3 eV can differ, since a flatter band nearby can outweigh that state.", "The rest of the states lies in shells that aren't named, such as most elements' outer s, or in no orbital, as between the atoms. Most metals' empty p shells aren't projected on, so their neighbours' counts and shares take in part of that weight.", "The remaining notes are on the crystal's structure and ground state.", "r²SCAN can choose the wrong magnetic order, or give one to a crystal that really has none."], "caution": "The crystal's structure or ground state is in some doubt; see the notes after the results.", "structure": {"cell": {"a": 9.321, "b": 9.331, "c": 5.355, "beta": 99.02}, "sites": [["Na", "4e", 0, 0.0841, 0.25], ["Li", "8f", 0.1817, 0.4131, 0.3102], ["Zn", "4e", 0, 0.7252, 0.25], ["F", "8f", 0.1039, 0.2704, 0.0733], ["F", "8f", 0.1199, 0.113, 0.6427], ["F", "8f", 0.1324, 0.4165, 0.6372]], "relaxed_in": "r²SCAN", "starting_structure": "a calculated one from the Alexandria database"}, "values": {"filled_shells": {"Zn 3d": {"electrons_per_atom": 9.6, "centre_eV": -4.72, "lower_mark_eV": -5.6, "upper_mark_eV": -1.9}, "F 2p": {"electrons_per_atom": 5.7, "centre_eV": -1.79, "lower_mark_eV": -3.9, "upper_mark_eV": -0.8}}, "shares_within_0.3_eV_of_the_valence_band_top_percent": {"F 2p": 79, "Zn 3d": 20, "the rest": 1}, "shares_within_0.3_eV_of_the_conduction_band_bottom_percent": {"F 2p": 71, "Zn 3d": 28, "the rest": 2}, "shares_of_the_highest_filled_state_percent": {"F 2p": 80, "Zn 3d": 19, "the rest": 1}, "shares_of_the_lowest_empty_state_percent": {"F 2p": 69, "Zn 3d": 29, "the rest": 1}, "other_spins_edge_below_the_valence_band_top_eV": 0.37, "other_spins_edge_above_the_conduction_band_bottom_eV": 7.05, "top_and_bottom_have_opposite_spins": false}, "ground_state": {"method": "r²SCAN", "program": "our DFT code", "energy_above_hull_meV_per_atom": 44, "magnetic_order": "ferromagnetic", "kind_of_order_is_decided_in_this_method": false}, "notes_on_the_results": {"notes": ["The remaining notes are on the crystal's structure and ground state.", "The magnetic order is undecided, since the lowest states are too close to rank with confidence.", "The gap depends on the order: in r²SCAN and on the same k-points, another state, with opposed spins and no net moment, has a gap of 0.25 eV.", "In r²SCAN, a gap as narrow as this crystal's is often half the real one, or less."]}, "run_times": {"this_property": ["Our DFT code, r²SCAN single point with density of states (20 atoms, 252 k-points, 891-point k-mesh for the density of states, spin-polarised): 49 s on 16 vCPUs (AMD EPYC)."]}}